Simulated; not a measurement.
{"formula": "KCuPuBr5", "space_group": "C2/c", "property": "band gap", "method": {"name": "HSE06, without phonons or spin–orbit coupling", "program": "dft", "known_error": "We have no test on such magnets, and in our tests on four magnetic dioxides of actinides HSE06 missed the measured gap by 0.3 eV on average."}, "notes": ["The least direct gap is taken within one spin.", "Spin–orbit coupling, which is left out, splits a partly filled f shell, and may change this gap markedly.", "Coordinates of k are in the reciprocal axes of the conventional cell.", "The remaining notes are on the crystal's structure and ground state.", "r²SCAN binds monovalent Cu in halides too weakly against divalent Cu and the metal, by 0.3 to 0.5 eV for each Cu atom in our tests against measurement. So it makes the real CuCl, CuBr and CuI unstable, and halides with less Cu too stable.", "A partly filled 5f shell has several states in r²SCAN, and a calculation can end in one that is up to 0.1 eV per atom above the lowest, with another gap and another ranking of the magnetic orders.", "r²SCAN puts the filled 5f levels of plutonium too high and the empty ones too low, so the real gap may be much wider than r²SCAN's, as it was by 1.5 to 2 eV in our tests of three dioxides.", "r²SCAN+rVV10 can choose the wrong magnetic order, or give one to a crystal that really has none."], "caution": "The crystal's structure or ground state is in some doubt; see the notes after the results.", "structure": {"cell": {"a": 9.072, "b": 12.158, "c": 10.267, "beta": 112.16}, "sites": [["K", "4e", 0, 0.3714, 0.25], ["Cu", "4e", 0, 0.6883, 0.25], ["Pu", "4a", 0, 0, 0], ["Br", "4e", 0, 0.1051, 0.25], ["Br", "8f", 0.1326, 0.2056, 0.6267], ["Br", "8f", 0.1823, 0.4222, 0.9465]], "relaxed_in": "r²SCAN+rVV10", "starting_structure": "a calculated one from the Alexandria database"}, "values": {"band_gap_eV": 2.69, "gap_type": "indirect, but nearly direct", "valence_top_at": "Γ", "conduction_bottom_at": "zone-boundary point k = (0, 1, 0)", "least_direct_gap_eV": 2.71, "least_direct_gap_at": "Γ", "band_gap_with_spin_orbit_eV": null}, "ground_state": {"method": "r²SCAN+rVV10", "program": "dft", "energy_above_hull_meV_per_atom": 70, "band_gap_eV": 0.87, "band_gap_with_spin_orbit_eV": 0.87, "magnetic_order": "ferromagnetic", "kind_of_order_is_decided_in_this_method": false}, "notes_on_the_results": {"notes": ["Both edges belong to the majority spin.", "HSE06 with spin–orbit coupling isn't set up here for magnets. The change that the coupling makes in r²SCAN+rVV10 would leave a gap of 2.70 eV, but what it does to this partly filled shell there needn't hold in HSE06.", "The remaining notes are on the crystal's structure and ground state.", "The ground state's moments on plutonium are the spins alone, without the orbital moments that spin–orbit coupling brings. The real moments on plutonium, and their order, may be quite different, or they may vanish.", "The magnetic order is undecided, since the lowest states are too close to rank with confidence.", "The gap depends on the order: in r²SCAN+rVV10 and on the same k-points, another state, with opposed spins and no net moment, has a gap that is 0.05 eV wider.", "A run with spin–orbit coupling can settle in several states, so it was started both afresh and from the saved density of a run without the coupling. The start from the density gives the values with the coupling, since it ended 12 meV per Pu atom below the fresh start, which had a gap of 0.63 eV. These starts can't rule out a still lower state. Each run that read the density was on the DFT code, and its time includes a repeat of the run that saved it."]}, "run_times": {"this_property": ["HSE06 single point with band energies (16 atoms, 18 k-points, bands at 7 k-points, spin-polarised): 8.5 min on 16 vCPUs (AMD EPYC).", "HSE06 single point with band energies (16 atoms, 18 k-points, bands at 7 k-points, spin-polarised): 6.6 min on 32 vCPUs (AMD EPYC).", "PBEsol+U single point, 2 runs (16 atoms, 9 k-points, spin-polarised): 9 to 23 s each on 4 vCPUs (AMD EPYC).", "PBEsol+U search for the lowest filling of the orbitals (16 atoms, 9 k-points, spin-polarised, light settings): 45 s on 4 vCPUs (AMD EPYC).", "Together these used 5.9 vCPU-hours."]}}